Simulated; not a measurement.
{"material": "amorphous SiO₂/largely crystalline HfO₂ with an oxide layer of 75% Be and 25% Th", "family": "dipole layers between amorphous silica and largely crystalline hafnia", "design": {"dopant": "Be", "codopant": "Th", "share": 25}, "added_cations_1e14_per_cm2": {"Be": 5.44, "Th": 1.81}, "method": "Learned potentials made this structure. NEP89 quenched the two films, and PET-MAD relaxed them, and then, with every mass set to 25 u, melted the middle of the stack at 5000 K, held it at 3200 K for 4.5 ps, cooled it to 1400 K in 9 ps and then to 100 K, and relaxed it. r²SCAN at 500 eV (PAW, Γ point, dipole correction) then relaxed it for up to 12 steps, towards 0.12 eV/Å. Atoms tagged 0 stayed where the potentials put them, and those tagged 2 moved as one body. The undoped stacks' and crystalline oxides' values were calculated beforehand in the DFT code, with the same PAW files. A threshold shift is the vacuum step of a blank, which is the same stack with a layer of HfO₂, less this stack's.", "check_against_measurements": "This method missed its check: for six elements, differences between mean shifts were 0.32 V off, where 0.25 was allowed and predicting no change gives 0.44. That supports a large change's direction, and not its size. The other quantities are unchecked. No measured shift was compared for Be. No measured shift was compared for Th.", "limits": "There is no silicon channel, gate metal or fixed charge, and the layer was put at the interface by hand. The potentials have no explicit long-range electrostatics. PET-MAD's energies favour large dipoles more than r²SCAN's do, so it probably exaggerates differences between layers. The slab's free faces can set its gap. The melt's height is fixed by an assumed volume for each oxide, which the added thickness mostly repeats.", "note": "This is one small glass. Its step scatters from glass to glass by 0.6 to 1.2 V, depending on the layer, so only the mean of many is a prediction. A state's shares are as the DFT code divides it among the atoms, and another division would give other shares.", "zero_of_the_shifts": "The blank only adds HfO₂ to HfO₂, which should shift nothing, yet its vacuum step lies 0.26 ± 0.05 V from that of the stack with no layer, for an unknown cause. So the zero of these shifts is unsure by about that much, and those from the blank were mostly more negative than the measured ones. This layer's mean shift is negative from the blank and positive from the stack with no layer, so the calculation doesn't show which way it moves a threshold.", "threshold_shift_of_all_cells_V": {"mean": -0.109, "standard_error": 0.065, "cells": 127, "mean_from_the_stack_with_no_layer": 0.157}, "r2SCAN": {"vacuum_step_hafnia_less_silica_eV": -2.026, "slab_gap_eV": 3.971, "highest_filled_state_shares": {"Si": 0.02, "O": 0.95, "Hf": 0.02, "Th": 0.0, "Be": 0.01}, "lowest_empty_state_shares": {"Si": 0.0, "O": 0.39, "Hf": 0.6, "Th": 0.0, "Be": 0.0}, "threshold_shift_V": -0.279, "largest_force_left_eV_per_angstrom": 0.109, "dopants": {"Be": {"effective_coordination_number": 3.28, "oxygen_bond_angstrom": 1.58, "share_of_its_oxygens_on_Si": 0.44, "share_of_its_oxygens_on_Hf": 0.56}, "Th": {"effective_coordination_number": 5.59, "oxygen_bond_angstrom": 2.341, "share_of_its_oxygens_on_Si": 0.54, "share_of_its_oxygens_on_Hf": 0.62}}, "Si_O_Si_bridges": 40, "oxygens_on_one_Si": 16, "O_O_bonds": 0}, "structure_from_the_learned_potentials": {"cell_angstrom": [10.5, 10.5, 28.0], "elements": "Si O Si Si Si O O Si O O Si O O O O O Si O Si O O O O Si O Si Si O O O O Si O O O Si Si Si O O O Si Si Si Si O Si O O O O O O Si O O Si O O O O O O O O O Si O O Si O O Hf Hf O O O O Hf O Hf O O O O O O O Hf O O O O Hf Hf O O O Hf Hf O O Hf Hf O O O Hf O O O O O O O Hf Hf O Hf O O O O O O O O Hf O Hf O Hf Hf O O Hf O Hf O Hf O Hf Hf O Th Th O O Be O O Be O O O Be O O Be O Be Be", "tags": "000101000001100001110101011000110100001110110110101011000011010011101011212221211122111211212222122122212211221122212211112211121211211221221111111111111111111111", "positions_angstrom": [[4.517, 4.554, 6.112], [3.075, 4.313, 6.805], [4.161, 9.939, 6.129], [6.728, 8.265, 11.692], [8.043, 7.101, 6.194], [4.293, 0.785, 10.164], [4.951, 3.144, 5.455], [3.866, 0.668, 8.61], [1.1, 3.578, 8.472], [8.564, 9.489, 8.56], [5.426, 1.963, 6.472], [9.528, 3.413, 12.848], [9.241, 5.802, 11.628], [9.339, 2.092, 8.2], [1.422, 2.11, 6.364], [8.844, 5.83, 5.598], [1.598, 0.598, 6.945], [7.016, 9.44, 15.7], [5.213, 0.416, 11.436], [9.035, 10.11, 11.211], [9.036, 8.365, 6.256], [3.69, 5.331, 11.529], [6.899, 2.22, 7.038], [8.566, 6.188, 15.827], [2.257, 0.732, 8.424], [4.576, 6.571, 10.899], [8.957, 8.953, 10.068], [7.51, 6.721, 7.692], [4.508, 1.939, 7.826], [8.569, 0.456, 6.303], [0.544, 1.22, 13.111], [3.401, 8.773, 12.469], [5.689, 4.797, 7.219], [3.901, 3.807, 15.252], [2.621, 10.382, 5.91], [6.006, 6.187, 7.991], [9.541, 4.578, 6.314], [8.461, 1.982, 6.819], [4.253, 7.95, 13.53], [5.295, 6.167, 9.485], [3.617, 7.951, 11.042], [9.264, 9.726, 7.093], [2.262, 5.176, 12.338], [3.111, 5.267, 15.307], [1.624, 3.633, 6.919], [4.252, 10.29, 12.628], [8.912, 4.222, 11.569], [5.227, 0.574, 5.657], [5.859, 6.908, 11.823], [0.638, 4.596, 6.054], [1.282, 6.257, 11.646], [5.017, 7.252, 7.27], [9.88, 6.219, 14.928], [0.515, 2.874, 13.22], [9.304, 4.631, 7.947], [4.519, 5.859, 5.121], [5.155, 7.275, 5.644], [0.322, 10.137, 7.138], [1.974, 9.414, 12.85], [5.968, 1.676, 12.136], [6.736, 7.377, 5.26], [5.183, 7.886, 17.078], [4.384, 8.617, 5.222], [4.37, 9.854, 7.768], [7.802, 7.917, 10.548], [9.795, 3.568, 10.378], [10.338, 6.987, 11.577], [8.979, 3.137, 5.797], [6.079, 9.629, 11.034], [10.008, 3.449, 8.832], [5.72, 2.637, 16.798], [10.271, 7.962, 10.258], [3.716, 2.864, 21.359], [1.954, 6.281, 18.586], [8.959, 1.453, 20.874], [3.718, 1.491, 22.833], [1.969, 3.982, 21.057], [3.813, 0.627, 17.615], [0.217, 2.867, 21.354], [7.283, 2.705, 19.243], [5.566, 3.601, 18.677], [2.027, 2.459, 17.029], [5.465, 1.453, 20.873], [3.714, 6.751, 22.804], [1.515, 10.145, 17.952], [0.182, 7.657, 19.121], [6.996, 0.208, 18.149], [1.971, 9.238, 21.045], [5.41, 6.716, 18.707], [8.765, 1.852, 16.831], [7.217, 4.312, 22.878], [0.11, 5.173, 18.505], [3.713, 4.309, 22.879], [0.22, 8.121, 21.325], [5.465, 5.46, 22.443], [8.965, 3.978, 21.062], [1.965, 7.752, 17.147], [3.722, 9.547, 22.863], [8.969, 0.197, 22.451], [5.635, 8.057, 15.012], [5.464, 3.979, 21.067], [0.219, 4.312, 22.872], [7.219, 8.118, 21.329], [3.716, 1.933, 15.993], [0.216, 6.751, 22.797], [5.462, 6.706, 20.851], [3.769, 2.742, 19.228], [8.826, 6.226, 18.881], [5.474, 9.236, 21.048], [1.969, 6.711, 20.847], [0.74, 3.247, 14.765], [5.543, 5.1, 17.359], [7.214, 1.493, 22.835], [0.221, 9.549, 22.863], [0.218, 1.492, 22.824], [8.715, 1.291, 18.75], [3.721, 8.119, 21.327], [7.214, 6.752, 22.806], [5.957, 4.578, 15.474], [3.755, 8.128, 19.178], [8.896, 7.218, 17.092], [0.166, 2.217, 18.97], [8.961, 6.708, 20.848], [7.223, 9.548, 22.869], [7.057, 5.369, 19.175], [3.753, 5.523, 19.004], [4.547, 6.09, 15.215], [1.968, 5.46, 22.436], [8.354, 4.703, 16.478], [7.214, 2.865, 21.36], [9.208, 9.83, 18.299], [6.967, 0.834, 16.173], [8.966, 5.459, 22.438], [2.124, 5.254, 16.603], [10.274, 8.906, 15.293], [5.472, 0.197, 22.452], [1.972, 1.455, 20.872], [2.158, 1.426, 18.724], [8.969, 9.236, 21.046], [1.972, 0.197, 22.449], [10.098, 7.921, 12.908], [0.124, 8.781, 17.345], [3.5, 9.119, 17.371], [7.274, 7.995, 19.137], [0.023, 3.616, 16.731], [9.11, 10.096, 13.405], [7.77, 1.157, 14.252], [2.806, 0.944, 14.511], [6.46, 3.238, 12.275], [7.082, 6.407, 15.152], [6.351, 3.429, 13.837], [7.675, 9.32, 18.385], [7.361, 3.964, 11.374], [7.169, 8.664, 13.205], [4.147, 9.468, 15.468], [6.351, 1.79, 13.773], [1.666, 3.653, 12.318], [5.312, 1.106, 14.8], [10.318, 7.593, 14.412], [2.354, 5.589, 13.914], [4.153, 0.078, 14.301], [1.812, 0.344, 13.462]]}, "structure_after_r2SCAN": {"cell_angstrom": [10.5, 10.5, 28.0], "elements": "Si O Si Si Si O O Si O O Si O O O O O Si O Si O O O O Si O Si Si O O O O Si O O O Si Si Si O O O Si Si Si Si O Si O O O O O O Si O O Si O O O O O O O O O Si O O Si O O Hf Hf O O O O Hf O Hf O O O O O O O Hf O O O O Hf Hf O O O Hf Hf O O Hf Hf O O O Hf O O O O O O O Hf Hf O Hf O O O O O O O O Hf O Hf O Hf Hf O O Hf O Hf O Hf O Hf Hf O Th Th O O Be O O Be O O O Be O O Be O Be Be", "tags": "000101000001100001110101011000110100001110110110101011000011010011101011212221211122111211212222122122212211221122212211112211121211211221221111111111111111111111", "positions_angstrom": [[4.517, 4.554, 6.112], [3.075, 4.313, 6.805], [4.161, 9.939, 6.129], [6.796, 8.245, 11.627], [8.043, 7.101, 6.194], [4.308, 0.751, 10.157], [4.951, 3.144, 5.455], [3.866, 0.668, 8.61], [1.1, 3.578, 8.472], [8.564, 9.489, 8.56], [5.426, 1.963, 6.472], [9.584, 3.436, 12.843], [9.304, 5.779, 11.54], [9.339, 2.092, 8.2], [1.422, 2.11, 6.364], [8.844, 5.83, 5.598], [1.598, 0.598, 6.945], [7.084, 9.356, 15.629], [5.294, 0.361, 11.366], [9.126, 10.068, 11.158], [9.036, 8.365, 6.256], [3.759, 5.303, 11.503], [6.899, 2.22, 7.038], [8.662, 6.13, 15.715], [2.257, 0.732, 8.424], [4.623, 6.553, 10.879], [9.024, 8.914, 10.023], [7.51, 6.721, 7.692], [4.508, 1.939, 7.826], [8.569, 0.456, 6.303], [0.613, 1.215, 12.998], [3.44, 8.738, 12.379], [5.689, 4.797, 7.219], [3.961, 3.745, 15.11], [2.621, 10.382, 5.91], [6.006, 6.187, 7.991], [9.541, 4.578, 6.314], [8.461, 1.982, 6.819], [4.209, 7.863, 13.456], [5.339, 6.137, 9.48], [3.677, 7.933, 10.952], [9.264, 9.726, 7.093], [2.308, 5.149, 12.251], [3.177, 5.208, 15.185], [1.624, 3.633, 6.919], [4.375, 10.198, 12.567], [8.954, 4.209, 11.545], [5.227, 0.574, 5.657], [5.91, 6.905, 11.797], [0.638, 4.596, 6.054], [1.354, 6.227, 11.527], [5.017, 7.252, 7.27], [9.948, 6.172, 14.782], [0.577, 2.863, 13.144], [9.304, 4.631, 7.947], [4.519, 5.859, 5.121], [5.155, 7.275, 5.644], [0.322, 10.137, 7.138], [2.03, 9.438, 12.688], [6.062, 1.614, 12.052], [6.736, 7.377, 5.26], [5.272, 7.8, 16.938], [4.384, 8.617, 5.222], [4.37, 9.854, 7.768], [7.89, 7.866, 10.523], [9.826, 3.503, 10.383], [10.409, 6.951, 11.466], [8.979, 3.137, 5.797], [6.165, 9.593, 10.919], [10.008, 3.449, 8.832], [5.792, 2.567, 16.674], [10.338, 7.921, 10.146], [3.821, 2.728, 21.212], [2.085, 6.199, 18.451], [9.064, 1.317, 20.727], [3.823, 1.356, 22.687], [2.074, 3.846, 20.91], [3.905, 0.539, 17.47], [0.322, 2.732, 21.208], [7.372, 2.592, 19.103], [5.662, 3.525, 18.552], [2.124, 2.384, 16.922], [5.57, 1.318, 20.726], [3.819, 6.616, 22.658], [1.615, 10.057, 17.819], [0.299, 7.56, 18.983], [7.087, 0.104, 18.04], [2.076, 9.103, 20.898], [5.522, 6.628, 18.558], [8.868, 1.756, 16.721], [7.322, 4.176, 22.731], [0.235, 5.076, 18.403], [3.818, 4.174, 22.732], [0.325, 7.986, 21.178], [5.57, 5.324, 22.296], [9.07, 3.843, 20.916], [2.069, 7.672, 16.997], [3.828, 9.412, 22.716], [9.075, 0.062, 22.304], [5.7, 7.977, 14.868], [5.57, 3.844, 20.92], [0.324, 4.176, 22.725], [7.324, 7.983, 21.183], [3.794, 1.876, 15.871], [0.321, 6.616, 22.65], [5.567, 6.571, 20.704], [3.877, 2.627, 19.094], [8.926, 6.109, 18.719], [5.579, 9.101, 20.901], [2.074, 6.576, 20.7], [0.855, 3.186, 14.687], [5.668, 5.026, 17.224], [7.319, 1.358, 22.688], [0.326, 9.414, 22.716], [0.324, 1.357, 22.678], [8.8, 1.168, 18.626], [3.826, 7.984, 21.18], [7.319, 6.616, 22.659], [6.013, 4.509, 15.349], [3.835, 7.997, 19.034], [8.995, 7.177, 16.96], [0.266, 2.116, 18.849], [9.066, 6.572, 20.701], [7.328, 9.413, 22.722], [7.159, 5.268, 19.052], [3.882, 5.405, 18.865], [4.619, 6.021, 15.092], [2.073, 5.324, 22.289], [8.517, 4.685, 16.47], [7.319, 2.73, 21.213], [9.304, 9.722, 18.163], [7.036, 0.75, 16.067], [9.071, 5.324, 22.291], [2.23, 5.183, 16.503], [10.38, 8.846, 15.169], [5.577, 0.062, 22.305], [2.078, 1.32, 20.725], [2.267, 1.324, 18.589], [9.074, 9.101, 20.899], [2.077, 0.062, 22.302], [10.186, 7.884, 12.793], [0.233, 8.688, 17.218], [3.595, 9.03, 17.235], [7.38, 7.893, 18.99], [0.116, 3.51, 16.668], [9.234, 10.046, 13.335], [7.856, 1.095, 14.171], [2.893, 0.893, 14.38], [6.522, 3.172, 12.202], [7.169, 6.312, 15.044], [6.431, 3.336, 13.754], [7.776, 9.211, 18.219], [7.404, 3.961, 11.338], [7.217, 8.656, 13.139], [4.245, 9.408, 15.347], [6.449, 1.71, 13.684], [1.712, 3.628, 12.22], [5.395, 1.034, 14.691], [10.405, 7.538, 14.285], [2.376, 5.554, 13.829], [4.241, 0.023, 14.196], [1.896, 0.353, 13.314]]}, "run_times": ["melt and quench of 2 cells with the learned potential PET-MAD, 64 runs (162 atoms): 2,350 to 7,315 s each on 4 vCPUs (AMD EPYC, Intel Xeon).", "r²SCAN relaxation, 128 runs (162 atoms): 141 to 1,270 s each on 16 vCPUs (AMD EPYC, Intel Xeon).", "HSE06 single point, 4 runs (162 atoms): 645 to 1,052 s each on 16 vCPUs (AMD EPYC, Intel Xeon)."]}